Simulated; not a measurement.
{"formula": "HfRhIr2", "space_group": "P4/mmm", "property": "plasma frequency and Fermi velocity", "method": {"name": "r²SCAN", "program": "The DFT code and BoltzTraP2 26.3.1", "known_error": "In our tests on 28 metals, its plasma frequencies missed the measured ones by 13% in the median and were mostly too high, most of all in the magnets Fe and FeSn, at 1.7 and 2.6 times the measured."}, "notes": ["BoltzTraP2 interpolated the bands from 294 irreducible k-points. The sums over the Fermi surface are at 300 K, without spin–orbit coupling. The plasma frequency is Drude's, unscreened. All electrons are taken to have one mean free path λ, which isn't calculated. Correlations that make electrons heavier are left out."], "values": {"plasma_frequency_eV": 6.01, "rms_fermi_velocity_1e5_m_per_s": 5.52, "resistivity_times_mean_free_path_1e-16_ohm_m2": 8.12, "lowest_plasma_frequency_eV": 5.54, "highest_plasma_frequency_eV": 6.23, "resistivity_times_mean_free_path_along_best_axis_1e-16_ohm_m2": 7.62, "resistivity_times_mean_free_path_along_worst_axis_1e-16_ohm_m2": 9.37}, "structure": {"cell": {"a": 3.925, "c": 3.95}, "sites": [["Hf", "1a", 0, 0, 0], ["Rh", "1c", 0.5, 0.5, 0], ["Ir", "2e", 0, 0.5, 0.5]], "relaxed_in": "r²SCAN", "starting_structure": "a calculated one from the Alexandria database"}, "ground_state": {"method": "r²SCAN", "program": "dft", "energy_above_hull_meV_per_atom": 0, "magnetic_order": "none"}, "notes_on_the_results": {"notes": ["The plasma frequency is 6.23 eV in the ab plane and 5.54 along c, with a root mean square of 6.01. On their own k-mesh, these sums have 0.69 states per eV and atom at the Fermi level.", "The resistivity times λ is 7.62 × 10⁻¹⁶ Ω m² in the ab plane and 9.37 along c, with a harmonic mean of 8.12."]}, "run_times": {"this_property": ["r²SCAN single point with band energies, 3 runs (4 atoms, 686 k-points): from 11 s (bands at 128 k-points) to 19 s (bands at 320 k-points) on 4 vCPUs (AMD EPYC), summing to 43 s.", "BoltzTraP2, band interpolation and Boltzmann transport, 2 runs (4 atoms, 7 bands): 10 s (128 irreducible k-points) and 11 s (294 irreducible k-points) on 4 vCPUs (AMD EPYC).", "Together these used 4.3 vCPU-minutes."]}}